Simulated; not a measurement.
{"film": "amorphous In–Ga–Zn oxide (In:Ga:Zn = 1:2:1)", "defect": "an oxygen vacancy", "method": "Plane-wave PAW DFT in VASP 6.6.1, with the potentials In_d, Ga_d_GW, Zn, O and H, at 450 eV, in a periodic amorphous cell of about 72 metal atoms, made self-consistent at the one k-point (¼, ¼, ¼). Each run begins with a rough one in PBEsol, which in a charged cell gives a BRMIX warning, as it starts from neutral atoms. Every run is a single point at a structure that r²SCAN relaxed in our DFT code, in a cell that a learned potential had quenched. A defect's structure is a minimum from a search about one site. It needn't be the lowest there, nor its charge the stable one. The cell has one defect for about 100 O, and a uniform background cancels any charge. Its O are matched to the perfect film's by the least movement, which also names any vacant site, and a distance from the defect is from the nearest of that site and its H. The O K edge is the absorption of X-rays by one O's 1s electron, in the dipole approximation, as the mean of three polarisations. The cell is made self-consistent, without spin, with a whole 1s electron or half of one taken from that O and from the cell, in the meta-GGA r²SCAN or LAK. With that density held, the empty levels are found at four special k-points. A line's energy is its level, plus the cost in total energy of the whole hole in the same functional, plus one constant for each method, which puts crystalline ZnO's highest peak at 537.6 eV, the median of seven published spectra, which span 1.1 eV. Lines are Gaussians, 1 eV wide at half height, and there are no vibrations or excitations of a second electron. Everything is for 528 to 548 eV. The edge is where the cross-section first reaches 0.25 Mb, the mean energy is weighted by it, and a peak is a maximum that stands out by 3% of the highest. An initial-state shift is the depth of r²SCAN's 1s level with no hole, less the mean in the perfect cell. For that, the levels of the half of the atoms that lie furthest from the defect are aligned with the perfect cell's. The O is the hydroxyl's, or at a vacancy the one within 4 Å whose level the vacancy changes most, up or down. It's compared with the O at the same site of the perfect film. A film's spectrum would be the mean over all its O. The initial-state shifts aren't corrected for the charged defect's periodic images or background. In, Ga and Zn count as bonded to O within 2.65, 2.35 and 2.5 Å, and to H within 2.45, 2.2 and 2.25, and H to O within 1.3.", "film's_making": "The film is modelled by 8 cubic, periodic and stoichiometric cells of 171 atoms, with no surface and no hydrogen of their own. A learned potential cooled each from a melt, at 10 K/ps from 1,900 to 700 K, at no pressure. r²SCAN relaxed the cells to zero pressure, though a cube keeps a shear stress of about 1 GPa, and aged them: it put a vacancy (neutral, and +2) or a proton at each O, or a hydride beside each metal atom, relaxed, undid that and relaxed again, and kept any form that was over 0.04 eV lower with no O–O or metal–metal bond. A wider search can still find lower ones. A sputtered or ALD film isn't made so, and its structure may differ.", "known_errors": "At three sites in r²SCAN with a whole hole, a 3×3×3 mesh in place of the four k-points changed the cross-section by 1% on average, and moved the edge and peaks by at most 0.1 eV, though a faint peak can come or go. No larger cell was tried, and no second code has repeated a spectrum.", "lab_check": "Six measured peaks of crystalline β-Ga₂O₃, In₂O₃ and Mg(OH)₂ were compared with our nearest ones. On the scale that we had fixed beforehand, from the highest peaks of ZnO and MgO, r²SCAN's with a whole hole were 1.0 eV off on average, or 30% of the peaks' spacing, which misses our bar of 15%. That matched different peaks of MgO, so after seeing the spectra we set the scale here on ZnO alone. On it the miss is 0.5 eV (15%) with a whole hole in either functional, which is no fresh test. Half a hole does as well on the oxides, but gives no separate first peak in the hydroxide. The heights weren't checked, and we found no measured spectrum of a film like these or of a defect.", "series": "O K edges: oxygen vacancies in amorphous In–Ga–Zn oxide (In:Ga:Zn = 1:2:1)", "cell": {"name": "cell 7, site 73", "atoms_with_no_defect": "In18 Ga36 Zn18 O99", "side_Å": 12.81, "film's_density_g/cm³": 5.66}, "charge": "+2", "metals_about_the_vacant_site_in_the_perfect_film": "InGa3", "atoms_within_4_Å_of_the_defect_or_described_below,_by_their_numbers_in_this_cell,_xyz_in_Å": "the vacant site: 0.00 0.00 0.00; In 8: 1.01 -1.30 1.14; O 153: 2.06 0.11 -0.11; O 81: -0.70 -0.39 2.00; Ga 23: 1.35 1.76 0.44; Ga 52: -2.12 -0.50 0.82; O 154: -2.26 0.84 -0.43; O 106: 0.01 2.51 -0.62; Ga 32: -1.06 1.53 -1.82; O 122: -2.03 -1.97 -0.36; O 113: -0.05 0.41 -2.87; O 141: 1.31 1.27 2.29; O 136: 0.57 -3.26 0.45; Ga 22: -0.73 -3.21 -0.83; O 137: -0.13 -2.54 -2.43; Ga 34: -0.06 0.90 3.52; Ga 50: -0.75 -1.16 -3.42; O 127: 2.90 -1.33 1.96; Ga 35: 3.85 -0.26 0.56", "about_this_form": ["The film doesn't go back once this defect is undone, so its changes include a lasting rearrangement."], "O": "atom 81", "is": "the most changed O within 4 Å", "neighbours_(and_how_many_O_each_metal_has)": "Ga at 1.85 Å (4 O), Ga at 2.08 Å (5 O), In at 2.12 Å (5 O)", "from_the_defect_Å": 2.16, "in_the_perfect_film": "Ga at 1.83 Å (5 O), Ga at 1.92 Å (5 O), In at 2.27 Å (6 O), In at 2.50 Å (6 O)", "moved_from_there_Å": 0.9, "initial-state_shift_in_r²SCAN_eV": 0.63, "of_which_the_change_from_the_perfect_film_eV": 0.57, "absorption_in_the_perfect_film": {"cross-section_in_Mb_at_every_0.5_eV_from_528_eV": {"r²SCAN, whole hole": "0.00 0.00 0.00 0.00 0.00 0.00 0.02 0.05 0.14 0.35 0.68 1.00 1.19 1.02 0.67 0.55 0.61 0.68 0.66 0.57 0.59 0.73 0.81 0.78 0.71 0.65 0.69 0.69 0.62 0.54 0.50 0.45 0.36 0.32 0.31 0.28 0.28 0.30 0.33 0.34 0.35", "r²SCAN, half a hole": "0.00 0.00 0.00 0.00 0.00 0.01 0.04 0.10 0.21 0.37 0.56 0.82 1.06 1.06 0.87 0.70 0.70 0.76 0.71 0.62 0.70 0.85 0.93 0.87 0.76 0.79 0.91 0.91 0.81 0.71 0.65 0.56 0.47 0.42 0.37 0.34 0.35 0.37 0.38 0.39 0.41", "LAK, whole hole": "0.00 0.00 0.00 0.00 0.00 0.00 0.02 0.06 0.15 0.38 0.71 1.01 1.17 0.95 0.62 0.54 0.62 0.67 0.62 0.54 0.57 0.71 0.77 0.73 0.65 0.60 0.63 0.65 0.62 0.56 0.50 0.44 0.36 0.31 0.30 0.28 0.27 0.30 0.33 0.34 0.35"}, "peaks_in_eV_(and_Mb)": {"r²SCAN, whole hole": "534.0 (1.20), 536.7 (0.69), 539.1 (0.81), 541.3 (0.70)", "r²SCAN, half a hole": "534.2 (1.10), 536.6 (0.77), 539.0 (0.93), 541.2 (0.93)", "LAK, whole hole": "534.0 (1.17), 536.5 (0.67), 539.0 (0.77), 541.4 (0.66)"}, "edge_eV": {"r²SCAN, whole hole": 532.3, "r²SCAN, half a hole": 532.12, "LAK, whole hole": 532.25}, "mean_energy_eV": {"r²SCAN, whole hole": 538.81, "r²SCAN, half a hole": 539.12, "LAK, whole hole": 538.79}}, "absorption_with_the_defect": {"cross-section_in_Mb_at_every_0.5_eV_from_528_eV": {"r²SCAN, whole hole": "0.00 0.00 0.00 0.00 0.00 0.01 0.10 0.24 0.36 0.51 0.63 0.78 0.96 0.98 0.76 0.68 0.76 0.77 0.84 0.94 0.87 0.69 0.63 0.62 0.59 0.53 0.47 0.40 0.34 0.30 0.28 0.25 0.27 0.31 0.34 0.36 0.39 0.40 0.40 0.39 0.37", "r²SCAN, half a hole": "0.00 0.00 0.00 0.00 0.00 0.02 0.09 0.24 0.45 0.59 0.63 0.73 0.90 0.88 0.77 0.81 0.81 0.85 1.04 1.15 1.03 0.93 0.88 0.82 0.77 0.71 0.61 0.51 0.43 0.39 0.34 0.33 0.34 0.35 0.39 0.43 0.45 0.45 0.44 0.42 0.39", "LAK, whole hole": "0.00 0.00 0.00 0.00 0.00 0.02 0.14 0.26 0.35 0.50 0.62 0.78 0.95 0.94 0.72 0.67 0.75 0.77 0.83 0.90 0.81 0.64 0.60 0.59 0.55 0.51 0.46 0.40 0.33 0.29 0.27 0.25 0.26 0.31 0.34 0.36 0.38 0.40 0.40 0.38 0.37"}, "peaks_in_eV_(and_Mb)": {"r²SCAN, whole hole": "534.3 (1.01), 537.6 (0.95), 546.7 (0.41)", "r²SCAN, half a hole": "534.2 (0.93), 537.4 (1.15), 546.1 (0.45)", "LAK, whole hole": "534.2 (0.98), 537.5 (0.90), 546.7 (0.40)"}, "edge_eV": {"r²SCAN, whole hole": 531.53, "r²SCAN, half a hole": 531.53, "LAK, whole hole": 531.44}, "mean_energy_eV": {"r²SCAN, whole hole": 538.44, "r²SCAN, half a hole": 538.66, "LAK, whole hole": 538.41}}, "change_from_the_perfect_film_eV": {"edge": {"r²SCAN, whole hole": -0.78, "r²SCAN, half a hole": -0.59, "LAK, whole hole": -0.81}, "mean energy": {"r²SCAN, whole hole": -0.37, "r²SCAN, half a hole": -0.47, "LAK, whole hole": -0.38}}, "run_times": ["r²SCAN ground state, with core levels and field gradients, in VASP, 2 runs (170 to 171 atoms): 662 to 937 s each on 16 vCPUs (AMD EPYC, Intel Xeon).", "r²SCAN single point with a core hole, and its absorption at that density, in VASP, 2 runs (170 to 171 atoms): 1,543 to 3,710 s each on 16 vCPUs (Intel Xeon).", "r²SCAN single point with half a core hole, and its absorption at that density, in VASP, 2 runs (170 to 171 atoms): 1,927 to 2,341 s each on 16 vCPUs (Intel Xeon).", "LAK single point with a core hole, and its absorption at that density, in VASP, 2 runs (170 to 171 atoms): 1,723 to 2,505 s each on 16 vCPUs (AMD EPYC).", "LAK ground state, with core levels and field gradients, in VASP, 2 runs (170 to 171 atoms): 570 to 802 s each on 16 vCPUs (AMD EPYC)."]}